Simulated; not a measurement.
{"formula": "Cs2Cu3SnF12", "space_group": "R-3m", "property": "surface energy and band edges", "of": {"face": "(0 0 0 1)", "terminations": ["Cs, with 3 F at 0.13 Å beneath it as cut", "3 F, with 3 Cu at 0.33 Å beneath it as cut"]}, "method": {"name": "r²SCAN on a slab, with HSE06 for the band edges that are marked so", "program": "dft", "known_error": "Magnets with a gap are untested, and on ten faces of other crystals ionisation energies were on average 0.8 eV too low in r²SCAN and 0.4 eV off in HSE06, and up to 1.7 and 1.1 too low."}, "notes": ["The slab was started in the crystal's magnetic order, and no other was tried at the face.", "The band edges are the crystal's own, and leave out the face's states in the gap, which either side may hold.", "The moments are sizes, for each element's outermost atoms, however deep those lie. Each is within a sphere whose radius is about 0.4 of its atom's shortest bond, so a change in that bond at the face changes the value by that alone.", "The cut breaks 13.7 Cs–F (3.10 to 3.54 Å) and 6.9 Cu–F (2.34 to 2.35 Å) bonds per nm², for the two new faces together.", "The slab's two sides differ, so its energy and stress are their means, and any pair of numbers is in the order of the terminations.", "The slab's atoms weren't shaken in DFT, so any distortion that orders the orbitals at the face may have been missed. In our tests with a U on six faces whose ions have a choice of orbitals, shaking lowered two surface energies, by 12 and 23%.", "The slab is bare and stoichiometric. A learned potential (PET-OMat) chose its cut and starting positions, from which r²SCAN relaxed it, with its middle held. A reconstruction may have been missed.", "The values leave out spin–orbit coupling.", "The remaining notes are on the crystal's structure and ground state.", "r²SCAN can choose the wrong magnetic order, or give one to a crystal that really has none."], "caution": "The crystal's structure or ground state is in some doubt; see the notes after the results.", "values": {"mean_surface_energy_J_per_m2": 0.2, "ionisation_energy_eV": [6.13, 6.39], "electron_affinity_eV": [4.86, 5.12], "ionisation_energy_hse06_eV": [8.02, 8.18], "electron_affinity_hse06_eV": [3.35, 3.52], "empty_surface_states_below_conduction_bottom_eV": 0.28, "mean_tensile_surface_stress_averaged_over_directions_N_per_m": 0.1, "outer_atoms_move_out_from_slab_middle_A": [{"Cs": -0.51}, {"F": -0.03}], "moment_within_spheres_of_topmost_atoms_μB": [{"Cu": 0.75}, {"Cu": 0.74}], "their_moment_within_spheres_in_the_crystal_μB": [{"Cu": 0.75}, {"Cu": 0.75}]}, "structure": {"cell": {"a": 7.103, "c": 20.447}, "sites": [["Cs", "6c", 0, 0, 0.3935], ["Cu", "9d", 0.5, 0, 0.5], ["Sn", "3a", 0, 0, 0], ["F", "18h", 0.13, 0.87, 0.1825], ["F", "18h", 0.1335, 0.8665, 0.9462]], "relaxed_in": "r²SCAN", "starting_structure": "a calculated one from the Materials Project", "slab": {"atoms": 54, "thickness_A": 20.4, "surface_cell": {"a": 7.09, "b": 7.11, "gamma": 119.9}}}, "ground_state": {"method": "r²SCAN", "program": "dft", "energy_above_hull_meV_per_atom": 0, "magnetic_order": "ferrimagnetic", "kind_of_order_is_decided_in_this_method": false}, "notes_on_the_results": {"notes": ["The remaining notes are on the crystal's structure and ground state.", "The magnetic order is undecided, since the lowest states are too close to rank with confidence.", "The gap depends on the order: in r²SCAN and on the same k-points, another state, with opposed spins and no net moment, has a gap that is 0.19 eV wider.", "A non-collinear magnetic order, of which none was calculated, is likely to be lower.", "In its magnetic order, a distortion shifts atoms by up to 0.02 Å, which is averaged out in the structure that is given.", "Without a U, the gap in r²SCAN of a compound with moments on an open d shell can be several times too narrow."]}, "run_times": {"this_property": ["The learned potential PET-OMat, first guess at the structure, which DFT may not use (18 atoms): 7 s on 4 vCPUs (Intel Xeon).", "The learned potential PET-OMat, screening and relaxations of candidate slabs, 3 runs (at most 96 atoms): from 99 s (1 face) to 9.4 min (12 faces) on 16 vCPUs, summing to 13 min.", "r²SCAN single point, 12 runs (spin-polarised): from 15 s (18 atoms, 80 k-points) to 8.8 min (144 atoms, 6 k-points, cell with vacuum) on 16 vCPUs, summing to 29 min.", "r²SCAN single point, 2 runs (18 atoms, spin-polarised): 22 s (36 k-points) and 29 s (48 k-points) on 4 vCPUs (AMD EPYC).", "r²SCAN single point, 4 runs (spin-polarised, cell with vacuum): from 8.9 min (108 atoms, 40 k-points) to 41 min (144 atoms, 32 k-points) on 32 vCPUs, summing to 87 min.", "r²SCAN relaxation in a fixed cell, 2 runs (spin-polarised, cell with vacuum, 5 steps): 38 s (36 atoms, 9 k-points) and 1.7 min (54 atoms, 16 k-points) on 16 vCPUs.", "r²SCAN single point with band energies (54 atoms, 16 k-points, bands at 13 k-points, spin-polarised, cell with vacuum): 1.8 min on 16 vCPUs (AMD EPYC).", "r²SCAN single point with band energies (18 atoms, 3×3×3 k-mesh, bands at 1 k-point, spin-polarised): 14 s on 4 vCPUs (AMD EPYC).", "HSE06 single point with band energies (18 atoms, 3×3×3 k-mesh, bands at 1 k-point, spin-polarised): 39 s on 16 vCPUs (AMD EPYC).", "HSE06 single point (36 atoms, 9 k-points, spin-polarised, cell with vacuum): 3.1 min on 16 vCPUs (Intel Xeon).", "Together these used 60 vCPU-hours.", "These runs were for 5 cuts of its faces together."]}}